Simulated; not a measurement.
{"formula": "Bi2O2(SO4)", "space_group": "C2/c", "property": "vacancy", "of": {"defect": "S vacancy", "charge": 0}, "method": {"name": "r²SCAN supercell, relaxed in a fixed cell", "program": "dft", "known_error": "In 25 pure metals the vacancy's energy was 0.3 eV from the measured one on average and up to 1.1 eV off, and five vacancies other than O's in compounds with a gap were 0.2 to 1.1 eV too low; no alloy or metallic compound was checked, and of magnetic compounds only two oxides, whose O vacancies were 0.3 and 0.9 eV too high."}, "notes": ["It is in a supercell of 108 atoms that repeats every 11.2 Å.", "In the compound the chemical potential of S is at most its element's, and wherever it is lower, the vacancy costs less by as much.", "Only the neutral defect was calculated, though in a crystal with a gap a charged one may cost less.", "The values leave out spin–orbit coupling.", "The remaining notes are on the crystal's structure and ground state.", "With spin–orbit coupling a gap in r²SCAN is usually too narrow, so it needn't be nearer the real one than the gap without."], "caution": "Some of these results are doubtful; see the notes after them.", "values": {"formation_energy_with_its_atom_put_in_its_element_eV": 8.03, "element_as": "orthorhombic S₈ (space group Fddd)", "change_of_net_moment_muB": 0.0}, "structure": {"cell": {"a": 14.227, "b": 4.229, "c": 8.191, "beta": 106.66}, "sites": [["Bi", "8f", 0.1678, -0.0115, 0.0833], ["S", "4e", 0, 0.4499, 0.25], ["O", "8f", 0.0084, 0.246, 0.4006], ["O", "8f", 0.09, 0.3561, 0.7826], ["O", "8f", 0.248, 0.4735, 0.622]], "relaxed_in": "r²SCAN", "starting_structure": "a calculated one from the Open Quantum Materials Database"}, "ground_state": {"method": "r²SCAN", "program": "dft", "energy_above_hull_meV_per_atom": 0, "magnetic_order": "none"}, "notes_on_the_results": {"notes": ["With no atom moved, it would take 17.67 eV in a run without spin, and perhaps far less with spin.", "Relaxing moves the nearest atoms: 4 O by between 0.39 Å inwards and 0.02 Å outwards. That counts only the distance from the site, and the whole move is up to 1.56 Å. The distances that shorten by 0.4 Å or more, to under 3.6 Å, are 2 O–O from 2.40 to 1.31 Å, 2 Bi–O from 4.06 to 2.86 Å, 2 Bi–O from 5.01 to 3.44 Å, 2 O–O from 3.64 to 2.92 Å, 2 O–O from 4.76 to 3.17 Å and 2 O–O from 4.62 to 3.20 Å.", "The crystal's gap in r²SCAN is 3.34 eV, and the vacancy leaves 2.0 electrons in it, about 0.4 eV above the valence band, and 2.0 electrons in it, about 1.0 eV above the valence band, and 2.0 empty states in it, about 2.2 eV above the valence band.", "A learned potential (PET-OMat) gave DFT its first guess. It also pushed the atoms around this vacancy to look for other minima, and the lowest that it reached in that way led DFT to a higher form. Eight further starting structures for DFT had a new bond or two between the vacancy's anions, or one anion moved into the empty site. Those gave no clearly lower form. Also relaxed: the same site from the undistorted crystal, 0.67 eV higher (its largest move is O's 1.30 Å, its shortest new contact is O–O at 1.30 Å and its highest filled level lies about 1.3 eV above the valence band); the same site from a pushed guess, 0.99 eV higher (its largest move is O's 1.42 Å and its shortest new contact is O–O at 1.32 Å); the same site from a starting structure with an anion in the empty site, 1.04 eV higher (its largest move is O's 1.39 Å and its shortest new contact is O–O at 1.32 Å); the same site from a starting structure with an anion in the empty site, 1.68 eV higher.", "The remaining notes are on the crystal's structure and ground state.", "Without spin–orbit coupling, a wide gap in r²SCAN of an oxide of Bi is typically within about 10% of the measured edge of absorption."]}, "run_times": {"this_property": ["The learned potential PET-OMat, relaxations of a supercell with a vacancy (107 atoms, 1 defect position): 3.6 min on 16 vCPUs (AMD EPYC).", "r²SCAN relaxation in a fixed cell, 14 runs (4 k-points): from 29 s (108 atoms, 6 steps) to 4.2 min (107 atoms, spin-polarised, 19 steps) on 16 vCPUs (AMD EPYC), summing to 22 min.", "r²SCAN single point, 25 runs: from 10 s (18 atoms, 96 k-points) to 2.6 min (107 atoms, 4 k-points, spin-polarised) on 16 vCPUs (AMD EPYC), summing to 23 min.", "r²SCAN single point (18 atoms, 24 k-points): 8 s on 4 vCPUs (AMD EPYC).", "Together these used 13 vCPU-hours.", "Its runs, timed or not, include those on the perfect crystal, but not any shared ones behind its element's energy."]}}